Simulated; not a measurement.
{"formula": "PrZn3P3", "space_group": "P6_3/mmc", "property": "pair of antisites", "of": {"defect": "Pr and Zn on each other's sites", "charge": 0}, "method": {"name": "r²SCAN supercell, relaxed in a fixed cell", "program": "our DFT code", "known_error": "It wasn't checked against measurement; in our tests larger cells changed it by up to 0.52 eV, and may change it by more where the two atoms aren't neighbours or leave their sites."}, "notes": ["Two nearby atoms of unlike elements, from among Pr and Zn, were exchanged in a supercell of 98 atoms that repeats every 10.7 Å, and all atoms were relaxed in the fixed cell.", "Only the neutral defect was calculated, though in a crystal with a gap a charged one may cost less.", "An element's sites are numbered in the order in which the structure lists them.", "The remaining notes are on the crystal's structure and ground state.", "Pr is calculated as trivalent, with its 4f electrons held in the core, so their moment and levels are left out. Its PAW file is pslibrary's, regenerated with an added f projector that was set by agreement with VASP."], "caution": "The crystal's structure or ground state is in some doubt; see the notes after the results.", "structure": {"cell": {"a": 4.032, "c": 20.11}, "sites": [["Pr", "2a", 0, 0, 0], ["Zn", "2c", "1/3", "2/3", 0.25], ["Zn", "4f", "1/3", "2/3", 0.6308], ["P", "2d", "1/3", "2/3", 0.75], ["P", "4f", "1/3", "2/3", 0.0895]], "relaxed_in": "r²SCAN", "starting_structure": "a measured one from the Crystallography Open Database"}, "values": {"energy_to_exchange_two_nearby_atoms_eV": 2.03}, "ground_state": {"method": "r²SCAN", "program": "our DFT code", "energy_above_hull_meV_per_atom": 0, "magnetic_order_without_4f_moments": "none"}, "notes_on_the_results": {"notes": ["The cheapest pair is Pr–Zn1 (5.54 Å), whose exchange takes 2.03 eV.", "The mean distance to the atoms that were nearest to each site goes from 2.94 to 3.05 Å with Zn on Pr's site (6 P, which end at 2.42 to 3.78 Å) and from 2.33 to 2.75 Å with Pr on Zn1's site (3 P). Those atoms are each site's nearest before the swap, and needn't be so afterwards. The distances that shorten by 0.4 Å or more, to under 3.6 Å, are 2 Pr–Zn from 4.03 to 3.27 Å, 3 P–Zn from 2.94 to 2.43 Å and 1 Zn–Zn from 3.51 to 2.84 Å. One Zn atom moves by 1.0 Å.", "The crystal's gap in r²SCAN is 0.14 eV, and the swap leaves no level deep in it, and no free electrons or holes.", "The swap is set against the supercell relaxed without it, which lies 0.04 eV under the undistorted crystal. A learned potential (PET-OMat) gave DFT its first guesses. It also pushed the atoms around this pair to look for other minima, and the lowest that it reached in that way led DFT to the form that counts. Also relaxed: Pr–Zn1 (5.54 Å) from its first guess, 0.02 eV higher; Pr–Zn2 (3.51 Å), 0.16 eV higher.", "The remaining notes are on the crystal's structure and ground state.", "In r²SCAN, a gap as narrow as this crystal's is often half the real one, or less."]}, "run_times": {"this_property": ["The learned potential PET-OMat, relaxations of a supercell with an antisite pair (98 atoms, 2 defect positions): 77 s on 16 vCPUs (AMD EPYC).", "Our DFT code, r²SCAN relaxation in a fixed cell, 4 runs (98 atoms, 12 k-points): from 3.7 min to 5.0 min (both of those: 10 steps) on 16 vCPUs (Intel Xeon), summing to 18 min.", "Our DFT code, r²SCAN single point, 10 runs: from 21 s (14 atoms, 168 k-points) to 5.0 min (98 atoms, 12 k-points, spin-polarised) on 16 vCPUs, summing to 29 min.", "Our DFT code, r²SCAN single point (14 atoms, 84 k-points): 38 s on 4 vCPUs (Intel Xeon).", "Together these used 13 vCPU-hours.", "Its runs, timed or not, include those on the perfect crystal."]}}